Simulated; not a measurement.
{"series": "Quadrupole couplings: oxygen vacancies in amorphous In–Ga–Zn oxides in which Zn is 1/4 of the cations", "what_changes": "how much of the rest is Ga, in place of In, and the rate of cooling where the members' names differ in it", "about": "These values are gathered from the members' own records, and the series may have further members that aren't given here. A pair of members is compared in the methods that have both. The methods disagree on it if two put it in opposite orders, each by more than any stated margin, and it's otherwise too close to tell if one is within that margin. Signs are counted likewise. A percentage is null where the mean size is within the margin. Agreement between methods doesn't show that they're right.", "quantities": [{"quantity": "the mean over a film of the size of ¹¹⁵In's C_Q at a metal with a share of the trapped electrons at charge 0, in MHz", "methods_and_checks": ["Plane-wave PAW DFT in VASP 6.6.1, with the potentials In_d, Ga_d_GW, Zn, O and H, at 450 eV, in a periodic amorphous cell of about 72 metal atoms, made self-consistent at the one k-point (¼, ¼, ¼). Each run begins with a rough one in PBEsol, which in a charged cell gives a BRMIX warning, as it starts from neutral atoms. Every run is a single point at a structure that r²SCAN relaxed in our DFT code, in a cell that a learned potential had quenched. A defect's structure is a minimum from a search about one site. It needn't be the lowest there, nor its charge the stable one. The cell has one defect for about 100 O, and a uniform background cancels any charge. Its O are matched to the perfect film's by the least movement, which also names any vacant site, and a distance from the defect is from the nearest of that site and its H. r²SCAN and LAK are meta-GGAs, and HSE06 is a screened hybrid. A quadrupole coupling, as NMR sees it, is C_Q = eQV_zz/h, where V_zz is the largest principal value in size of the electric field gradient at the nucleus, with the atoms at rest and no spin. η is that tensor's asymmetry, from 0 to 1, and near 1 the sign of C_Q means little. Q is 2.85783 for ²H, −25.58 for ¹⁷O, 772 for ¹¹⁵In, 107 for ⁷¹Ga and 122 for ⁶⁷Zn, in mb (Pyykkö, Mol. Phys. 116, 1328, 2018), the last good to 8%. The cores are frozen, so their polarisation is left out. The atoms described are any H, any hydroxyl's O, the nearest metal to any H on metal and, where electrons are trapped, the nearby metal or pair of metals whose spheres gain most s electrons in r²SCAN. Beside an H, those must also match the metals that hold the electrons in our DFT code. If that leaves no O or no metal, the most changed one is added, which is that within 4 Å whose 1s level the defect moves most, up or down. In, Ga and Zn count as bonded to O within 2.65, 2.35 and 2.5 Å, and to H within 2.45, 2.2 and 2.25, and H to O within 1.3. Against PySCF's r²SCAN with all electrons in 11 small molecules, the gradients at In, Ga and Zn were on average 10 to 12% too small with the usual potentials, and 2 to 4% with semicore ones, which free the next s and p shells. With either they were about 4% too small at O, and 3% too large at H. In four cells of amorphous InGaZnO₄, semicore potentials raised In's by 10%, Ga's by 9% and Zn's by 4%. No value here is corrected for that. In five defects' cells with the usual potentials, a cutoff of 600 eV or four k-points moved an element's in r²SCAN by under 1% on average. No larger cell was tried, and no second code has repeated a film. Against seven measured couplings of Zn, Ga and O in crystalline oxides and hydroxides, r²SCAN's median miss was 20%, which misses our bar of 15%, LAK's 20% and HSE06's 18%. r²SCAN's were 20 to 26% too small at three Ga, 43% at the one Zn, and up to 17% too large at three O. With semicore potentials, which we tried afterwards, its median miss was 18%. We found none at In or H, or in a film. Sites with no such form, which can be most of them, give no value. Two sites that lead to one form count once, and a quantity is over those that have it in all its methods. The methods share their atoms, so they can agree on a difference that is only the sample's scatter."], "members": [{"member": "In:Ga:Zn = 2:1:1, cooled at 10 K/ps", "note": "Over 35 values, with a standard error of about 13. In 7, the form leaves a lasting rearrangement of the film. In 3, the form is shallow in r²SCAN, and may ionise in a larger cell. In 1, the form lies over another that a wider search found at its site.", "r²SCAN": 237.0, "LAK": 243.0, "HSE06": 252.0}, {"member": "In:Ga:Zn = 1:2:1, cooled at 10 K/ps", "note": "Over 17 values, with a standard error of about 21. In 5, the form leaves a lasting rearrangement of the film.", "r²SCAN": 285.0, "LAK": 292.0, "HSE06": 304.0}], "agreement": {"margin": 30.0, "all methods": {"on_each_member's_sign": {"agree": 2, "disagree": 0}, "on_each_pair's_order": {"agree": 1, "disagree": 0}}, "LAK against r²SCAN": {"on_each_member's_sign": {"agree": 2, "disagree": 0}, "on_each_pair's_order": {"agree": 1, "disagree": 0}, "mean_difference": 6.5, "mean_absolute_difference_as_percent_of_the_mean_size": 2.5, "mean_absolute_difference_in_changes_between_members_as_percent_of_their_mean_size": 2.1}, "HSE06 against r²SCAN": {"on_each_member's_sign": {"agree": 2, "disagree": 0}, "on_each_pair's_order": {"agree": 1, "disagree": 0}, "mean_difference": 17.0, "mean_absolute_difference_as_percent_of_the_mean_size": 6.5, "mean_absolute_difference_in_changes_between_members_as_percent_of_their_mean_size": 8.3}}}, {"quantity": "the mean over a film of the size of ¹¹⁵In's C_Q at the most changed metal within 4 Å at charge +2, in MHz", "methods_and_checks": ["Plane-wave PAW DFT in VASP 6.6.1, with the potentials In_d, Ga_d_GW, Zn, O and H, at 450 eV, in a periodic amorphous cell of about 72 metal atoms, made self-consistent at the one k-point (¼, ¼, ¼). Each run begins with a rough one in PBEsol, which in a charged cell gives a BRMIX warning, as it starts from neutral atoms. Every run is a single point at a structure that r²SCAN relaxed in our DFT code, in a cell that a learned potential had quenched. A defect's structure is a minimum from a search about one site. It needn't be the lowest there, nor its charge the stable one. The cell has one defect for about 100 O, and a uniform background cancels any charge. Its O are matched to the perfect film's by the least movement, which also names any vacant site, and a distance from the defect is from the nearest of that site and its H. r²SCAN and LAK are meta-GGAs, and HSE06 is a screened hybrid. A quadrupole coupling, as NMR sees it, is C_Q = eQV_zz/h, where V_zz is the largest principal value in size of the electric field gradient at the nucleus, with the atoms at rest and no spin. η is that tensor's asymmetry, from 0 to 1, and near 1 the sign of C_Q means little. Q is 2.85783 for ²H, −25.58 for ¹⁷O, 772 for ¹¹⁵In, 107 for ⁷¹Ga and 122 for ⁶⁷Zn, in mb (Pyykkö, Mol. Phys. 116, 1328, 2018), the last good to 8%. The cores are frozen, so their polarisation is left out. The atoms described are any H, any hydroxyl's O, the nearest metal to any H on metal and, where electrons are trapped, the nearby metal or pair of metals whose spheres gain most s electrons in r²SCAN. Beside an H, those must also match the metals that hold the electrons in our DFT code. If that leaves no O or no metal, the most changed one is added, which is that within 4 Å whose 1s level the defect moves most, up or down. In, Ga and Zn count as bonded to O within 2.65, 2.35 and 2.5 Å, and to H within 2.45, 2.2 and 2.25, and H to O within 1.3. Against PySCF's r²SCAN with all electrons in 11 small molecules, the gradients at In, Ga and Zn were on average 10 to 12% too small with the usual potentials, and 2 to 4% with semicore ones, which free the next s and p shells. With either they were about 4% too small at O, and 3% too large at H. In four cells of amorphous InGaZnO₄, semicore potentials raised In's by 10%, Ga's by 9% and Zn's by 4%. No value here is corrected for that. In five defects' cells with the usual potentials, a cutoff of 600 eV or four k-points moved an element's in r²SCAN by under 1% on average. No larger cell was tried, and no second code has repeated a film. Against seven measured couplings of Zn, Ga and O in crystalline oxides and hydroxides, r²SCAN's median miss was 20%, which misses our bar of 15%, LAK's 20% and HSE06's 18%. r²SCAN's were 20 to 26% too small at three Ga, 43% at the one Zn, and up to 17% too large at three O. With semicore potentials, which we tried afterwards, its median miss was 18%. We found none at In or H, or in a film. Sites with no such form, which can be most of them, give no value. Two sites that lead to one form count once, and a quantity is over those that have it in all its methods. The methods share their atoms, so they can agree on a difference that is only the sample's scatter."], "members": [{"member": "In:Ga:Zn = 2:1:1, cooled at 10 K/ps", "note": "Over 17 values, with a standard error of about 24. In 6, the form leaves a lasting rearrangement of the film. In 1, the form lies over another that a wider search found at its site.", "r²SCAN": 284.0, "LAK": 280.0, "HSE06": 300.0}, {"member": "In:Ga:Zn = 1:2:1, cooled at 10 K/ps", "note": "Over 6 values, with a standard error of about 27. In 3, the form leaves a lasting rearrangement of the film. In 1, the form lies over another that a wider search found at its site. In 1, the form relaxes to another structure in HSE06.", "r²SCAN": 231.0, "LAK": 227.0, "HSE06": 244.0}], "agreement": {"margin": 38.0, "all methods": {"on_each_member's_sign": {"agree": 2, "disagree": 0}, "on_each_pair's_order": {"agree": 1, "disagree": 0}}, "LAK against r²SCAN": {"on_each_member's_sign": {"agree": 2, "disagree": 0}, "on_each_pair's_order": {"agree": 1, "disagree": 0}, "mean_difference": -4.0, "mean_absolute_difference_as_percent_of_the_mean_size": 1.6, "mean_absolute_difference_in_changes_between_members_as_percent_of_their_mean_size": 0.0}, "HSE06 against r²SCAN": {"on_each_member's_sign": {"agree": 2, "disagree": 0}, "on_each_pair's_order": {"agree": 1, "disagree": 0}, "mean_difference": 14.5, "mean_absolute_difference_as_percent_of_the_mean_size": 5.6, "mean_absolute_difference_in_changes_between_members_as_percent_of_their_mean_size": 5.7}}}, {"quantity": "the mean over a film of the size of ¹⁷O's C_Q at the most changed O within 4 Å at charge +2, in MHz", "methods_and_checks": ["Plane-wave PAW DFT in VASP 6.6.1, with the potentials In_d, Ga_d_GW, Zn, O and H, at 450 eV, in a periodic amorphous cell of about 72 metal atoms, made self-consistent at the one k-point (¼, ¼, ¼). Each run begins with a rough one in PBEsol, which in a charged cell gives a BRMIX warning, as it starts from neutral atoms. Every run is a single point at a structure that r²SCAN relaxed in our DFT code, in a cell that a learned potential had quenched. A defect's structure is a minimum from a search about one site. It needn't be the lowest there, nor its charge the stable one. The cell has one defect for about 100 O, and a uniform background cancels any charge. Its O are matched to the perfect film's by the least movement, which also names any vacant site, and a distance from the defect is from the nearest of that site and its H. r²SCAN and LAK are meta-GGAs, and HSE06 is a screened hybrid. A quadrupole coupling, as NMR sees it, is C_Q = eQV_zz/h, where V_zz is the largest principal value in size of the electric field gradient at the nucleus, with the atoms at rest and no spin. η is that tensor's asymmetry, from 0 to 1, and near 1 the sign of C_Q means little. Q is 2.85783 for ²H, −25.58 for ¹⁷O, 772 for ¹¹⁵In, 107 for ⁷¹Ga and 122 for ⁶⁷Zn, in mb (Pyykkö, Mol. Phys. 116, 1328, 2018), the last good to 8%. The cores are frozen, so their polarisation is left out. The atoms described are any H, any hydroxyl's O, the nearest metal to any H on metal and, where electrons are trapped, the nearby metal or pair of metals whose spheres gain most s electrons in r²SCAN. Beside an H, those must also match the metals that hold the electrons in our DFT code. If that leaves no O or no metal, the most changed one is added, which is that within 4 Å whose 1s level the defect moves most, up or down. In, Ga and Zn count as bonded to O within 2.65, 2.35 and 2.5 Å, and to H within 2.45, 2.2 and 2.25, and H to O within 1.3. Against PySCF's r²SCAN with all electrons in 11 small molecules, the gradients at In, Ga and Zn were on average 10 to 12% too small with the usual potentials, and 2 to 4% with semicore ones, which free the next s and p shells. With either they were about 4% too small at O, and 3% too large at H. In four cells of amorphous InGaZnO₄, semicore potentials raised In's by 10%, Ga's by 9% and Zn's by 4%. No value here is corrected for that. In five defects' cells with the usual potentials, a cutoff of 600 eV or four k-points moved an element's in r²SCAN by under 1% on average. No larger cell was tried, and no second code has repeated a film. Against seven measured couplings of Zn, Ga and O in crystalline oxides and hydroxides, r²SCAN's median miss was 20%, which misses our bar of 15%, LAK's 20% and HSE06's 18%. r²SCAN's were 20 to 26% too small at three Ga, 43% at the one Zn, and up to 17% too large at three O. With semicore potentials, which we tried afterwards, its median miss was 18%. We found none at In or H, or in a film. Sites with no such form, which can be most of them, give no value. Two sites that lead to one form count once, and a quantity is over those that have it in all its methods. The methods share their atoms, so they can agree on a difference that is only the sample's scatter."], "members": [{"member": "In:Ga:Zn = 2:1:1, cooled at 10 K/ps", "note": "Over 34 values, with a standard error of about 0.24. In 4, the form lies over another that a wider search found at its site. In 1, the form relaxes to another structure in HSE06. In 16, the form leaves a lasting rearrangement of the film.", "r²SCAN": 3.49, "LAK": 3.28, "HSE06": 3.63}, {"member": "In:Ga:Zn = 1:2:1, cooled at 10 K/ps", "note": "Over 34 values, with a standard error of about 0.25. In 12, the form leaves a lasting rearrangement of the film. In 4, the form lies over another that a wider search found at its site. In 2, the form relaxes to another structure in HSE06.", "r²SCAN": 4.23, "LAK": 4.0, "HSE06": 4.37}], "agreement": {"margin": 0.36, "all methods": {"on_each_member's_sign": {"agree": 2, "disagree": 0}, "on_each_pair's_order": {"agree": 1, "disagree": 0}}, "LAK against r²SCAN": {"on_each_member's_sign": {"agree": 2, "disagree": 0}, "on_each_pair's_order": {"agree": 1, "disagree": 0}, "mean_difference": -0.22, "mean_absolute_difference_as_percent_of_the_mean_size": 5.7, "mean_absolute_difference_in_changes_between_members_as_percent_of_their_mean_size": 2.7}, "HSE06 against r²SCAN": {"on_each_member's_sign": {"agree": 2, "disagree": 0}, "on_each_pair's_order": {"agree": 1, "disagree": 0}, "mean_difference": 0.14, "mean_absolute_difference_as_percent_of_the_mean_size": 3.6, "mean_absolute_difference_in_changes_between_members_as_percent_of_their_mean_size": 0.0}}}, {"quantity": "the mean over a film of the size of ¹⁷O's C_Q at the most changed O within 4 Å at charge 0, in MHz", "methods_and_checks": ["Plane-wave PAW DFT in VASP 6.6.1, with the potentials In_d, Ga_d_GW, Zn, O and H, at 450 eV, in a periodic amorphous cell of about 72 metal atoms, made self-consistent at the one k-point (¼, ¼, ¼). Each run begins with a rough one in PBEsol, which in a charged cell gives a BRMIX warning, as it starts from neutral atoms. Every run is a single point at a structure that r²SCAN relaxed in our DFT code, in a cell that a learned potential had quenched. A defect's structure is a minimum from a search about one site. It needn't be the lowest there, nor its charge the stable one. The cell has one defect for about 100 O, and a uniform background cancels any charge. Its O are matched to the perfect film's by the least movement, which also names any vacant site, and a distance from the defect is from the nearest of that site and its H. r²SCAN and LAK are meta-GGAs, and HSE06 is a screened hybrid. A quadrupole coupling, as NMR sees it, is C_Q = eQV_zz/h, where V_zz is the largest principal value in size of the electric field gradient at the nucleus, with the atoms at rest and no spin. η is that tensor's asymmetry, from 0 to 1, and near 1 the sign of C_Q means little. Q is 2.85783 for ²H, −25.58 for ¹⁷O, 772 for ¹¹⁵In, 107 for ⁷¹Ga and 122 for ⁶⁷Zn, in mb (Pyykkö, Mol. Phys. 116, 1328, 2018), the last good to 8%. The cores are frozen, so their polarisation is left out. The atoms described are any H, any hydroxyl's O, the nearest metal to any H on metal and, where electrons are trapped, the nearby metal or pair of metals whose spheres gain most s electrons in r²SCAN. Beside an H, those must also match the metals that hold the electrons in our DFT code. If that leaves no O or no metal, the most changed one is added, which is that within 4 Å whose 1s level the defect moves most, up or down. In, Ga and Zn count as bonded to O within 2.65, 2.35 and 2.5 Å, and to H within 2.45, 2.2 and 2.25, and H to O within 1.3. Against PySCF's r²SCAN with all electrons in 11 small molecules, the gradients at In, Ga and Zn were on average 10 to 12% too small with the usual potentials, and 2 to 4% with semicore ones, which free the next s and p shells. With either they were about 4% too small at O, and 3% too large at H. In four cells of amorphous InGaZnO₄, semicore potentials raised In's by 10%, Ga's by 9% and Zn's by 4%. No value here is corrected for that. In five defects' cells with the usual potentials, a cutoff of 600 eV or four k-points moved an element's in r²SCAN by under 1% on average. No larger cell was tried, and no second code has repeated a film. Against seven measured couplings of Zn, Ga and O in crystalline oxides and hydroxides, r²SCAN's median miss was 20%, which misses our bar of 15%, LAK's 20% and HSE06's 18%. r²SCAN's were 20 to 26% too small at three Ga, 43% at the one Zn, and up to 17% too large at three O. With semicore potentials, which we tried afterwards, its median miss was 18%. We found none at In or H, or in a film. Sites with no such form, which can be most of them, give no value. Two sites that lead to one form count once, and a quantity is over those that have it in all its methods. The methods share their atoms, so they can agree on a difference that is only the sample's scatter."], "members": [{"member": "In:Ga:Zn = 2:1:1, cooled at 10 K/ps", "note": "Over 33 values, with a standard error of about 0.20. In 4, the form leaves a lasting rearrangement of the film. In 3, the form is shallow in r²SCAN, and may ionise in a larger cell. In 1, the form lies over another that a wider search found at its site.", "r²SCAN": 3.2, "LAK": 3.01, "HSE06": 3.35}, {"member": "In:Ga:Zn = 1:2:1, cooled at 10 K/ps", "note": "Over 32 values, with a standard error of about 0.24. In 7, the form leaves a lasting rearrangement of the film.", "r²SCAN": 4.92, "LAK": 4.61, "HSE06": 5.09}], "agreement": {"margin": 0.33, "all methods": {"on_each_member's_sign": {"agree": 2, "disagree": 0}, "on_each_pair's_order": {"agree": 1, "disagree": 0}}, "LAK against r²SCAN": {"on_each_member's_sign": {"agree": 2, "disagree": 0}, "on_each_pair's_order": {"agree": 1, "disagree": 0}, "mean_difference": -0.25, "mean_absolute_difference_as_percent_of_the_mean_size": 6.2, "mean_absolute_difference_in_changes_between_members_as_percent_of_their_mean_size": 7.0}, "HSE06 against r²SCAN": {"on_each_member's_sign": {"agree": 2, "disagree": 0}, "on_each_pair's_order": {"agree": 1, "disagree": 0}, "mean_difference": 0.16, "mean_absolute_difference_as_percent_of_the_mean_size": 3.9, "mean_absolute_difference_in_changes_between_members_as_percent_of_their_mean_size": 1.2}}}, {"quantity": "the mean over a film of the size of ⁶⁷Zn's C_Q at a metal with a share of the trapped electrons at charge 0, in MHz", "methods_and_checks": ["Plane-wave PAW DFT in VASP 6.6.1, with the potentials In_d, Ga_d_GW, Zn, O and H, at 450 eV, in a periodic amorphous cell of about 72 metal atoms, made self-consistent at the one k-point (¼, ¼, ¼). Each run begins with a rough one in PBEsol, which in a charged cell gives a BRMIX warning, as it starts from neutral atoms. Every run is a single point at a structure that r²SCAN relaxed in our DFT code, in a cell that a learned potential had quenched. A defect's structure is a minimum from a search about one site. It needn't be the lowest there, nor its charge the stable one. The cell has one defect for about 100 O, and a uniform background cancels any charge. Its O are matched to the perfect film's by the least movement, which also names any vacant site, and a distance from the defect is from the nearest of that site and its H. r²SCAN and LAK are meta-GGAs, and HSE06 is a screened hybrid. A quadrupole coupling, as NMR sees it, is C_Q = eQV_zz/h, where V_zz is the largest principal value in size of the electric field gradient at the nucleus, with the atoms at rest and no spin. η is that tensor's asymmetry, from 0 to 1, and near 1 the sign of C_Q means little. Q is 2.85783 for ²H, −25.58 for ¹⁷O, 772 for ¹¹⁵In, 107 for ⁷¹Ga and 122 for ⁶⁷Zn, in mb (Pyykkö, Mol. Phys. 116, 1328, 2018), the last good to 8%. The cores are frozen, so their polarisation is left out. The atoms described are any H, any hydroxyl's O, the nearest metal to any H on metal and, where electrons are trapped, the nearby metal or pair of metals whose spheres gain most s electrons in r²SCAN. Beside an H, those must also match the metals that hold the electrons in our DFT code. If that leaves no O or no metal, the most changed one is added, which is that within 4 Å whose 1s level the defect moves most, up or down. In, Ga and Zn count as bonded to O within 2.65, 2.35 and 2.5 Å, and to H within 2.45, 2.2 and 2.25, and H to O within 1.3. Against PySCF's r²SCAN with all electrons in 11 small molecules, the gradients at In, Ga and Zn were on average 10 to 12% too small with the usual potentials, and 2 to 4% with semicore ones, which free the next s and p shells. With either they were about 4% too small at O, and 3% too large at H. In four cells of amorphous InGaZnO₄, semicore potentials raised In's by 10%, Ga's by 9% and Zn's by 4%. No value here is corrected for that. In five defects' cells with the usual potentials, a cutoff of 600 eV or four k-points moved an element's in r²SCAN by under 1% on average. No larger cell was tried, and no second code has repeated a film. Against seven measured couplings of Zn, Ga and O in crystalline oxides and hydroxides, r²SCAN's median miss was 20%, which misses our bar of 15%, LAK's 20% and HSE06's 18%. r²SCAN's were 20 to 26% too small at three Ga, 43% at the one Zn, and up to 17% too large at three O. With semicore potentials, which we tried afterwards, its median miss was 18%. We found none at In or H, or in a film. Sites with no such form, which can be most of them, give no value. Two sites that lead to one form count once, and a quantity is over those that have it in all its methods. The methods share their atoms, so they can agree on a difference that is only the sample's scatter."], "members": [{"member": "In:Ga:Zn = 2:1:1, cooled at 10 K/ps", "note": "Over 6 values, with a standard error of about 4.7. In 2, the form is shallow in r²SCAN, and may ionise in a larger cell. In 1, the form lies over another that a wider search found at its site."}, {"member": "In:Ga:Zn = 1:2:1, cooled at 10 K/ps", "note": "Over 5 values, with a standard error of about 3.3. In 1, the form leaves a lasting rearrangement of the film.", "r²SCAN": 17.2, "LAK": 17.5, "HSE06": 17.9}]}, {"quantity": "the mean over a film of the size of ⁶⁷Zn's C_Q at the most changed metal within 4 Å at charge +2, in MHz", "methods_and_checks": ["Plane-wave PAW DFT in VASP 6.6.1, with the potentials In_d, Ga_d_GW, Zn, O and H, at 450 eV, in a periodic amorphous cell of about 72 metal atoms, made self-consistent at the one k-point (¼, ¼, ¼). Each run begins with a rough one in PBEsol, which in a charged cell gives a BRMIX warning, as it starts from neutral atoms. Every run is a single point at a structure that r²SCAN relaxed in our DFT code, in a cell that a learned potential had quenched. A defect's structure is a minimum from a search about one site. It needn't be the lowest there, nor its charge the stable one. The cell has one defect for about 100 O, and a uniform background cancels any charge. Its O are matched to the perfect film's by the least movement, which also names any vacant site, and a distance from the defect is from the nearest of that site and its H. r²SCAN and LAK are meta-GGAs, and HSE06 is a screened hybrid. A quadrupole coupling, as NMR sees it, is C_Q = eQV_zz/h, where V_zz is the largest principal value in size of the electric field gradient at the nucleus, with the atoms at rest and no spin. η is that tensor's asymmetry, from 0 to 1, and near 1 the sign of C_Q means little. Q is 2.85783 for ²H, −25.58 for ¹⁷O, 772 for ¹¹⁵In, 107 for ⁷¹Ga and 122 for ⁶⁷Zn, in mb (Pyykkö, Mol. Phys. 116, 1328, 2018), the last good to 8%. The cores are frozen, so their polarisation is left out. The atoms described are any H, any hydroxyl's O, the nearest metal to any H on metal and, where electrons are trapped, the nearby metal or pair of metals whose spheres gain most s electrons in r²SCAN. Beside an H, those must also match the metals that hold the electrons in our DFT code. If that leaves no O or no metal, the most changed one is added, which is that within 4 Å whose 1s level the defect moves most, up or down. In, Ga and Zn count as bonded to O within 2.65, 2.35 and 2.5 Å, and to H within 2.45, 2.2 and 2.25, and H to O within 1.3. Against PySCF's r²SCAN with all electrons in 11 small molecules, the gradients at In, Ga and Zn were on average 10 to 12% too small with the usual potentials, and 2 to 4% with semicore ones, which free the next s and p shells. With either they were about 4% too small at O, and 3% too large at H. In four cells of amorphous InGaZnO₄, semicore potentials raised In's by 10%, Ga's by 9% and Zn's by 4%. No value here is corrected for that. In five defects' cells with the usual potentials, a cutoff of 600 eV or four k-points moved an element's in r²SCAN by under 1% on average. No larger cell was tried, and no second code has repeated a film. Against seven measured couplings of Zn, Ga and O in crystalline oxides and hydroxides, r²SCAN's median miss was 20%, which misses our bar of 15%, LAK's 20% and HSE06's 18%. r²SCAN's were 20 to 26% too small at three Ga, 43% at the one Zn, and up to 17% too large at three O. With semicore potentials, which we tried afterwards, its median miss was 18%. We found none at In or H, or in a film. Sites with no such form, which can be most of them, give no value. Two sites that lead to one form count once, and a quantity is over those that have it in all its methods. The methods share their atoms, so they can agree on a difference that is only the sample's scatter."], "members": [{"member": "In:Ga:Zn = 2:1:1, cooled at 10 K/ps", "note": "Over 12 values, with a standard error of about 4.1. In 1, the form lies over another that a wider search found at its site. In 1, the form relaxes to another structure in HSE06. In 7, the form leaves a lasting rearrangement of the film.", "r²SCAN": 32.9, "LAK": 33.4, "HSE06": 33.7}, {"member": "In:Ga:Zn = 1:2:1, cooled at 10 K/ps", "note": "Over 12 values, with a standard error of about 3.6. In 3, the form leaves a lasting rearrangement of the film. In 1, the form lies over another that a wider search found at its site.", "r²SCAN": 43.2, "LAK": 43.8, "HSE06": 43.9}], "agreement": {"margin": 5.7, "all methods": {"on_each_member's_sign": {"agree": 2, "disagree": 0}, "on_each_pair's_order": {"agree": 1, "disagree": 0}}, "LAK against r²SCAN": {"on_each_member's_sign": {"agree": 2, "disagree": 0}, "on_each_pair's_order": {"agree": 1, "disagree": 0}, "mean_difference": 0.55, "mean_absolute_difference_as_percent_of_the_mean_size": 1.4, "mean_absolute_difference_in_changes_between_members_as_percent_of_their_mean_size": 1.0}, "HSE06 against r²SCAN": {"on_each_member's_sign": {"agree": 2, "disagree": 0}, "on_each_pair's_order": {"agree": 1, "disagree": 0}, "mean_difference": 0.75, "mean_absolute_difference_as_percent_of_the_mean_size": 2.0, "mean_absolute_difference_in_changes_between_members_as_percent_of_their_mean_size": 1.0}}}, {"quantity": "the mean over a film of the size of ⁷¹Ga's C_Q at a metal with a share of the trapped electrons at charge 0, in MHz", "methods_and_checks": ["Plane-wave PAW DFT in VASP 6.6.1, with the potentials In_d, Ga_d_GW, Zn, O and H, at 450 eV, in a periodic amorphous cell of about 72 metal atoms, made self-consistent at the one k-point (¼, ¼, ¼). Each run begins with a rough one in PBEsol, which in a charged cell gives a BRMIX warning, as it starts from neutral atoms. Every run is a single point at a structure that r²SCAN relaxed in our DFT code, in a cell that a learned potential had quenched. A defect's structure is a minimum from a search about one site. It needn't be the lowest there, nor its charge the stable one. The cell has one defect for about 100 O, and a uniform background cancels any charge. Its O are matched to the perfect film's by the least movement, which also names any vacant site, and a distance from the defect is from the nearest of that site and its H. r²SCAN and LAK are meta-GGAs, and HSE06 is a screened hybrid. A quadrupole coupling, as NMR sees it, is C_Q = eQV_zz/h, where V_zz is the largest principal value in size of the electric field gradient at the nucleus, with the atoms at rest and no spin. η is that tensor's asymmetry, from 0 to 1, and near 1 the sign of C_Q means little. Q is 2.85783 for ²H, −25.58 for ¹⁷O, 772 for ¹¹⁵In, 107 for ⁷¹Ga and 122 for ⁶⁷Zn, in mb (Pyykkö, Mol. Phys. 116, 1328, 2018), the last good to 8%. The cores are frozen, so their polarisation is left out. The atoms described are any H, any hydroxyl's O, the nearest metal to any H on metal and, where electrons are trapped, the nearby metal or pair of metals whose spheres gain most s electrons in r²SCAN. Beside an H, those must also match the metals that hold the electrons in our DFT code. If that leaves no O or no metal, the most changed one is added, which is that within 4 Å whose 1s level the defect moves most, up or down. In, Ga and Zn count as bonded to O within 2.65, 2.35 and 2.5 Å, and to H within 2.45, 2.2 and 2.25, and H to O within 1.3. Against PySCF's r²SCAN with all electrons in 11 small molecules, the gradients at In, Ga and Zn were on average 10 to 12% too small with the usual potentials, and 2 to 4% with semicore ones, which free the next s and p shells. With either they were about 4% too small at O, and 3% too large at H. In four cells of amorphous InGaZnO₄, semicore potentials raised In's by 10%, Ga's by 9% and Zn's by 4%. No value here is corrected for that. In five defects' cells with the usual potentials, a cutoff of 600 eV or four k-points moved an element's in r²SCAN by under 1% on average. No larger cell was tried, and no second code has repeated a film. Against seven measured couplings of Zn, Ga and O in crystalline oxides and hydroxides, r²SCAN's median miss was 20%, which misses our bar of 15%, LAK's 20% and HSE06's 18%. r²SCAN's were 20 to 26% too small at three Ga, 43% at the one Zn, and up to 17% too large at three O. With semicore potentials, which we tried afterwards, its median miss was 18%. We found none at In or H, or in a film. Sites with no such form, which can be most of them, give no value. Two sites that lead to one form count once, and a quantity is over those that have it in all its methods. The methods share their atoms, so they can agree on a difference that is only the sample's scatter."], "members": [{"member": "In:Ga:Zn = 2:1:1, cooled at 10 K/ps", "note": "Over 21 values, with a standard error of about 1.2. In 1, the form is shallow in r²SCAN, and may ionise in a larger cell.", "r²SCAN": 19.4, "LAK": 20.1, "HSE06": 20.2}, {"member": "In:Ga:Zn = 1:2:1, cooled at 10 K/ps", "note": "Over 38 values, with a standard error of about 1.0. In 7, the form leaves a lasting rearrangement of the film.", "r²SCAN": 19.2, "LAK": 20.0, "HSE06": 20.0}], "agreement": {"margin": 1.7, "all methods": {"on_each_member's_sign": {"agree": 2, "disagree": 0}, "on_each_pair's_order": {"agree": 0, "disagree": 0, "too_close_to_tell": 1}}, "LAK against r²SCAN": {"on_each_member's_sign": {"agree": 2, "disagree": 0}, "on_each_pair's_order": {"agree": 0, "disagree": 0, "too_close_to_tell": 1}, "mean_difference": 0.75, "mean_absolute_difference_as_percent_of_the_mean_size": 3.9, "mean_absolute_difference_in_changes_between_members_as_percent_of_their_mean_size": null}, "HSE06 against r²SCAN": {"on_each_member's_sign": {"agree": 2, "disagree": 0}, "on_each_pair's_order": {"agree": 0, "disagree": 0, "too_close_to_tell": 1}, "mean_difference": 0.8, "mean_absolute_difference_as_percent_of_the_mean_size": 4.1, "mean_absolute_difference_in_changes_between_members_as_percent_of_their_mean_size": null}}}, {"quantity": "the mean over a film of the size of ⁷¹Ga's C_Q at the most changed metal within 4 Å at charge +2, in MHz", "methods_and_checks": ["Plane-wave PAW DFT in VASP 6.6.1, with the potentials In_d, Ga_d_GW, Zn, O and H, at 450 eV, in a periodic amorphous cell of about 72 metal atoms, made self-consistent at the one k-point (¼, ¼, ¼). Each run begins with a rough one in PBEsol, which in a charged cell gives a BRMIX warning, as it starts from neutral atoms. Every run is a single point at a structure that r²SCAN relaxed in our DFT code, in a cell that a learned potential had quenched. A defect's structure is a minimum from a search about one site. It needn't be the lowest there, nor its charge the stable one. The cell has one defect for about 100 O, and a uniform background cancels any charge. Its O are matched to the perfect film's by the least movement, which also names any vacant site, and a distance from the defect is from the nearest of that site and its H. r²SCAN and LAK are meta-GGAs, and HSE06 is a screened hybrid. A quadrupole coupling, as NMR sees it, is C_Q = eQV_zz/h, where V_zz is the largest principal value in size of the electric field gradient at the nucleus, with the atoms at rest and no spin. η is that tensor's asymmetry, from 0 to 1, and near 1 the sign of C_Q means little. Q is 2.85783 for ²H, −25.58 for ¹⁷O, 772 for ¹¹⁵In, 107 for ⁷¹Ga and 122 for ⁶⁷Zn, in mb (Pyykkö, Mol. Phys. 116, 1328, 2018), the last good to 8%. The cores are frozen, so their polarisation is left out. The atoms described are any H, any hydroxyl's O, the nearest metal to any H on metal and, where electrons are trapped, the nearby metal or pair of metals whose spheres gain most s electrons in r²SCAN. Beside an H, those must also match the metals that hold the electrons in our DFT code. If that leaves no O or no metal, the most changed one is added, which is that within 4 Å whose 1s level the defect moves most, up or down. In, Ga and Zn count as bonded to O within 2.65, 2.35 and 2.5 Å, and to H within 2.45, 2.2 and 2.25, and H to O within 1.3. Against PySCF's r²SCAN with all electrons in 11 small molecules, the gradients at In, Ga and Zn were on average 10 to 12% too small with the usual potentials, and 2 to 4% with semicore ones, which free the next s and p shells. With either they were about 4% too small at O, and 3% too large at H. In four cells of amorphous InGaZnO₄, semicore potentials raised In's by 10%, Ga's by 9% and Zn's by 4%. No value here is corrected for that. In five defects' cells with the usual potentials, a cutoff of 600 eV or four k-points moved an element's in r²SCAN by under 1% on average. No larger cell was tried, and no second code has repeated a film. Against seven measured couplings of Zn, Ga and O in crystalline oxides and hydroxides, r²SCAN's median miss was 20%, which misses our bar of 15%, LAK's 20% and HSE06's 18%. r²SCAN's were 20 to 26% too small at three Ga, 43% at the one Zn, and up to 17% too large at three O. With semicore potentials, which we tried afterwards, its median miss was 18%. We found none at In or H, or in a film. Sites with no such form, which can be most of them, give no value. Two sites that lead to one form count once, and a quantity is over those that have it in all its methods. The methods share their atoms, so they can agree on a difference that is only the sample's scatter."], "members": [{"member": "In:Ga:Zn = 2:1:1, cooled at 10 K/ps", "note": "Over 5 values, with a standard error of about 5.6. In 3, the form leaves a lasting rearrangement of the film. In 2, the form lies over another that a wider search found at its site.", "r²SCAN": 25.6, "LAK": 25.7, "HSE06": 26.5}, {"member": "In:Ga:Zn = 1:2:1, cooled at 10 K/ps", "note": "Over 16 values, with a standard error of about 3.4. In 6, the form leaves a lasting rearrangement of the film. In 2, the form lies over another that a wider search found at its site. In 1, the form relaxes to another structure in HSE06.", "r²SCAN": 29.0, "LAK": 29.0, "HSE06": 30.1}], "agreement": {"margin": 8.0, "all methods": {"on_each_member's_sign": {"agree": 2, "disagree": 0}, "on_each_pair's_order": {"agree": 0, "disagree": 0, "too_close_to_tell": 1}}, "LAK against r²SCAN": {"on_each_member's_sign": {"agree": 2, "disagree": 0}, "on_each_pair's_order": {"agree": 0, "disagree": 0, "too_close_to_tell": 1}, "mean_difference": 0.05, "mean_absolute_difference_as_percent_of_the_mean_size": 0.2, "mean_absolute_difference_in_changes_between_members_as_percent_of_their_mean_size": null}, "HSE06 against r²SCAN": {"on_each_member's_sign": {"agree": 2, "disagree": 0}, "on_each_pair's_order": {"agree": 0, "disagree": 0, "too_close_to_tell": 1}, "mean_difference": 1.0, "mean_absolute_difference_as_percent_of_the_mean_size": 3.7, "mean_absolute_difference_in_changes_between_members_as_percent_of_their_mean_size": null}}}]}